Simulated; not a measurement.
{"formula": "RbKCa2Sb2", "space_group": "P4mm", "property": "spin–orbit splittings at the band edges", "method": {"name": "r²SCAN with spin–orbit coupling", "program": "dft", "known_error": "In our tests on 11 semiconductors with no atom heavier than tellurium, r²SCAN's split-off energies were typically 5% under the measured ones (in Carrier and Wei, arXiv:cond-mat/0403409), while its gaps are usually too narrow, and its spin splittings have had only one test against measurement (Sakano et al., arXiv:1205.3005)."}, "notes": ["The bands, and so the gap, were made self-consistent with spin–orbit coupling, with no atom moved.", "Coordinates of k are in the reciprocal axes of the conventional cell.", "The remaining notes are on the crystal's structure and ground state.", "The gap in r²SCAN+rVV10 is typically 20 to 30% too narrow, by our tests."], "values": {"r²SCAN_gap_without_the_coupling_eV": 1.93, "r²SCAN_gap_with_the_coupling_eV": 1.9, "valence_top_at": "near k = (0.23, 0.23, 0)", "conduction_bottom_at": "M", "valence_spin_splitting_meV": 11, "conduction_spin_splitting_meV": 0, "conduction_spin_splitting_coefficient_α_eV_Å": "under 0.05"}, "structure": {"cell": {"a": 5.326, "c": 8.325}, "sites": [["Rb", "1a", 0, 0, 0], ["K", "1b", 0.5, 0.5, 0.2687], ["Ca", "2c", 0.5, 0, 0.6345], ["Sb", "1a", 0, 0, 0.4344], ["Sb", "1b", 0.5, 0.5, 0.8367]], "relaxed_in": "r²SCAN+rVV10", "starting_structure": "a calculated one from the Open Quantum Materials Database"}, "ground_state": {"method": "r²SCAN+rVV10", "program": "dft", "energy_above_hull_meV_per_atom": 8, "magnetic_order": "none"}, "notes_on_the_results": {"notes": ["Without the coupling, neither edge is a threefold level that lies clear of the other bands, so no split-off energy is given.", "Spins at the valence edge: the band's two branches lie 11 meV apart. The edge is a valley away from the k-points at which time reversal makes them meet, so it has no linear coefficient.", "Spins at the conduction edge: the band's two branches lie within 1 meV of each other. Near M they have no splitting that is linear in k, or one with a coefficient under 0.05 eV Å. The fit gives about 0.030, which is too small to be resolved here."]}, "run_times": {"this_property": ["r²SCAN single point, 2 runs (6 atoms): 5 s (36 k-points) and 9 s (150 k-points) on 4 vCPUs (Intel Xeon).", "r²SCAN single point with band energies, 2 runs (6 atoms, 36 k-points): 12 s (bands at 10 k-points) and 20 s (bands at 47 k-points) on 4 vCPUs (Intel Xeon).", "r²SCAN+SOC single point with band energies (6 atoms, 36 k-points, with a search for the band edges over many further k-points): 20 s on 16 vCPUs (Intel Xeon).", "Together these used 8.4 vCPU-minutes."]}}